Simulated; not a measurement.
{"step": "[CH3][N]1[SiH2]2[N]([CH3])[C]12[CH3]* → cyclo[C(CH3)(NCH3)N(CH3)SiH2]*", "face": "NiSi(010)", "about": "Part of a network of reactions for the thermal atomic layer deposition of NiSi on itself. The slab was cut from the crystal at rev-vdW-DF2's lattice (a = 5.156, b = 3.364, c = 5.600 Å), and is 6.7 Å thick, with its lowest 40% of atoms held and Ni and Si outermost. In rev-vdW-DF2 its surface energy is 16% above that of the lowest face that was tried, (111), at chemical potentials midway between those of the film's equilibria with its two neighbouring solids. In rev-vdW-DF2's tests of this slab with Cl, CO and an adatom, a finer k-mesh than the energies' moved an energy of adsorption by up to 0.01 eV (0.9%), a wider cell (where the site was the same) by 0.05 eV (3.9%), and more held layers by 0.03 eV (2.3%), where the percentages are of those energies' mean size. Large adsorbates in the wide cell also shift the top atoms sideways, by up to 0.5 Å, which those tests don't cover. ", "method": "Plane-wave PAW DFT in our DFT code. rev-vdW-DF2 made the structures and vibrations, from starts that learned potentials proposed, and r²SCAN+rVV10, optB88-vdW and RPBE are single points on those structures. optB88-vdW is close kin to rev-vdW-DF2, so their agreement shows little, and RPBE has no dispersion, so it binds large fragments too weakly. A star marks what is adsorbed. Each fragment is alone in its cell on a clean face, where a film that grows is crowded and rough. Energies are electronic, with no zero-point energy unless they say so. The slab is Ni40Si40, with its lowest 32 atoms held, in a cell of 1.16 nm² by 25 Å, with a dipole correction. Its k-mesh is 2×2 shifted for structures and 3×3 shifted for energies, which are extrapolated from a Gaussian smearing of 0.2 eV. Each energy had a search for lower electronic states. rev-vdW-DF2's also tested for a magnet, and the other methods have spin only where it found one. Wavenumbers are with the slab held still, so by the reduced mass the stretch of a bond to one of its atoms is too low, by up to about half where that atom is much the lighter. Reactants and products are each at their lowest found, and apart, from runs that aren't among those timed here. Atoms count as bonded within 1.22 times the sum of their covalent radii plus 0.1 Å, and hollows of different stacking aren't told apart.", "search": "The learned potential PET-MAD began 18 scans and 40 guesses with the bonds half made, and refined the lowest, which it also tried at 24 other places. Another learned potential climbed from 32 copies of the lowest tops. DFT tried 2 of the lowest paths, and a lower one may exist. Moves between sites and conformers are taken to be faster than the step. One calculator jumped between all these structures, which is the likely cause of any warning on its trajectory's energy.", "known_errors": ["Against 15 barriers of small molecules on Ru, Rh, Ir and NiAl, derived from measurements (three are those of functionals that match molecular beams, one of them RPBE), the mean absolute error was 0.41 eV (46% of the mean size) in rev-vdW-DF2, 0.50 (55%) in r²SCAN+rVV10, 0.35 (39%) in optB88-vdW and 0.16 (18%) in RPBE. On average rev-vdW-DF2 put the 7 from the gas 0.56 eV (77%) too low, the 5 splittings on the surface 0.29 eV (31%) too low and the 3 recombinations 0.28 eV (22%) too high. In rev-vdW-DF2, 29 differences between them of over 0.2 eV (0.87 on average) were 58% off, and 86% had the right sign. So rev-vdW-DF2 missed our pass mark (0.2 eV and 25%, with differences under 50% off and 85% right in sign). RPBE met it. Trends between faces are barely tested. No measured case had a halogen, a precursor or a large ligand, or was on Mo or a silicide.", "A random 162 steps were searched again on PET-MAD alone, about three times as hard and from another seed. In rev-vdW-DF2 its top was over 0.1 eV lower (about 14% of a typical barrier) in 24, and that much higher in 11. Only 10 of the lower ones were converged saddles that lead to the products, and those were at most 0.5 eV lower.", "As a test of the program alone, VASP made r²SCAN+rVV10 single points on the same structures for 1099 steps of smaller fragments without spin. Its barriers differed from our DFT code's by a mean 0.004 eV (0.6% of their mean size), and by at most 0.03."], "outcome": "The top is a saddle that was converged on DFT's forces, with a negative curvature along its mode. DFT relaxations from its two sides gave the structures before and after it. Those could stop at 0.05 eV/Å, so either may be a shelf and no true minimum.", "top_above_the_reactants_eV": {"rev-vdW-DF2": 0.26, "r²SCAN+rVV10": 0.33, "optB88-vdW": 0.25, "RPBE": 0.27, "range": "0.08 eV, 29% of their mean size (0.08 eV without RPBE)"}, "reaction_energy_eV": {"rev-vdW-DF2": 0.55, "r²SCAN+rVV10": 0.61, "optB88-vdW": 0.57, "RPBE": 0.51, "range": "0.10 eV, 18% of their mean size (0.06 eV without RPBE)", "signs": "agree"}, "rates": {"about": "By transition-state theory, at kT/h over the highest in free energy of the top and the two sides, with no tunnelling, diffusion or count of equivalent paths. Where two fragments meet, a constant is per site, and is to be multiplied by both coverages. The adsorbate's atoms vibrate harmonically on a rigid slab, with imaginary modes and those under 50 cm⁻¹ raised to that, which understates the entropy of what is loosely bound.", "°C": [200, 300, 400], "backward": "In every method its free energy only falls, so it's at the theory's ceiling of kT/h, about 1e13 per s."}, "in_rev-vdW-DF2": {"apart": {"[CH3][N]1[SiH2]2[N]([CH3])[C]12[CH3]*": "N to 1 Si; Si to 2 Ni; H to 1 Ni; C to 1 Si", "cyclo[C(CH3)(NCH3)N(CH3)SiH2]*": "N to 2 Si; C to 1 Ni; Si to 2 Ni; H to 1 Ni"}, "along_the_path": {"before": {"eV_against_the_top_on_the_structures_mesh": -0.03, "parting_N5–Si6_Å": 2.07, "bonded": "N to 1 Si; Si to 2 Ni; H to 1 Ni; C to 1 Si"}, "top": {"eV_against_the_top_on_the_structures_mesh": 0.0, "parting_N5–Si6_Å": 2.35, "bonded": "N to 1 Si; Si to 2 Ni; H to 1 Ni; C to 1 Si"}, "after": {"eV_against_the_top_on_the_structures_mesh": -0.23, "parting_N5–Si6_Å": 3.12, "bonded": "N to 1 Si; Si to 2 Ni; H to 1 Ni; C to 1 Si"}}, "at_the_top": {"bonds_to_the_slab_Å": {"N5–Si(s)": [1.84], "Si6–Ni(s)": [2.25, 2.45], "H8–Ni(s)": [1.67], "C14–Si(s)": [2.07]}, "own_bonds_Å": {"C1–N5": 1.48, "N5–Si6": 2.35, "Si6–H7": 1.5, "Si6–H8": 1.7, "Si6–N9": 1.79, "N9–C10": 1.45, "N5–C14": 1.5, "N9–C14": 1.44, "C14–C15": 1.52}, "bader_charge_e": -0.93, "bader_charges_e": {"C1": 0.28, "N5": -1.35, "Si6": 2.04, "N9": -1.36, "C10": 0.34, "C14": 0.13, "C15": 0.0}, "work_function_eV": {"clean": 5.01, "with_it": 4.25}, "d_band_centre_of_the_bonded_atoms_when_clean_eV": -1.77, "largest_move_of_a_slab_atom_Å": 0.18, "wavenumbers_cm-1": "72i 112 116 125 162 212 215 228 240 248 266 285 303 325 401 421 436 510 651 668 713 727 775 871 990 1018 1050 1056 1078 1083 1101 1144 1175 1208 1343 1376 1380 1390 1404 1412 1418 1432 1432 1445 2114 2695 2840 2909 2950 2957 2968 3007 3012 3017", "structure_Å": "C1 0.00 0.00 2.73; H2 -0.22 -1.06 2.51; H3 -0.51 0.29 3.66; H4 1.09 0.10 2.86; N5 -0.49 0.82 1.60; Si6 -2.82 1.02 1.89; H7 -3.35 0.06 2.91; H8 -4.15 2.07 1.66; N9 -1.83 2.22 2.77; C10 -2.37 3.47 3.25; H11 -2.62 4.18 2.42; H12 -3.30 3.29 3.81; H13 -1.66 3.98 3.92; C14 -0.69 2.28 1.90; C15 0.52 2.98 2.51; H16 0.35 4.06 2.63; H17 0.75 2.54 3.50; H18 1.41 2.87 1.87; Si(s) 0.42 0.53 0.03; Ni(s) -3.63 2.07 0.07; Ni(s) -3.00 -0.43 -0.08; Si(s) -1.38 3.04 0.10"}}, "notes": ["Past the top further bonds part, to give SiH2N(C(CH3)(NCH3))(CH3)*, so the path doesn't end at the equation's products, and any backward rate follows only from detailed balance. ", "In rev-vdW-DF2, r²SCAN+rVV10, optB88-vdW, RPBE the top lies below the reactants or the products, so the barrier is only the rise to the higher of those."], "run_times": ["a search for a fragment's poses with the learned potential PET-MAD (98 atoms): 973 s on 16 vCPUs (Intel Xeon).", "a search for a step's saddles with the learned potential PET-MAD (98 atoms): 1,217 s on 16 vCPUs (AMD EPYC).", "rev-vdW-DF2 search for a saddle and its ends in our DFT code, with the learned potential PET-MAD choosing the steps (98 atoms): 368 s on 16 vCPUs (AMD EPYC).", "rev-vdW-DF2 relaxation of a slab in our DFT code (80 atoms): 40 s on 16 vCPUs (Intel Xeon).", "rev-vdW-DF2 single point on a slab in our DFT code, with a search for lower electronic states, 3 runs (80 to 98 atoms): 38 to 545 s each on 16 vCPUs (AMD EPYC, Intel Xeon).", "r²SCAN+rVV10 single point on a slab in our DFT code, with a search for lower electronic states, 2 runs (80 to 98 atoms): 166 to 477 s each on 16 vCPUs (AMD EPYC, Intel Xeon).", "optB88-vdW single point on a slab in our DFT code, with a search for lower electronic states, 2 runs (80 to 98 atoms): 35 to 96 s each on 16 vCPUs (AMD EPYC, Intel Xeon).", "RPBE single point on a slab in our DFT code, with a search for lower electronic states, 2 runs (80 to 98 atoms): 28 to 55 s each on 16 vCPUs (AMD EPYC).", "searches for saddles and their ends with a learned potential, and not DFT (98 atoms): 23 s on one shared H100.", "rev-vdW-DF2 force constants of an adsorbate by finite differences in our DFT code, 3 runs (98 atoms): 710 to 1,936 s each on 16 vCPUs (AMD EPYC, Intel Xeon)."]}